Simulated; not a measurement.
{"formula": "CaAuAl", "space_group": "Pnma", "property": "surface energy and work function", "of": {"face": "(0 0 1)", "termination": "Ca, with Au at 0.50 Å beneath it as cut"}, "method": {"name": "r²SCAN on a slab", "program": "dft", "known_error": "In our r²SCAN tests, work functions were 0.2 eV too low on average and up to 0.7 (37 faces of 16 crystals), and five elements' mean surface energies within 21% of measurement; compounds' are untested."}, "notes": ["The surface stress is rough: in our test on one face of a metal, it went from 0.8 to 1.9 N/m with the mesh and the thickness.", "The cut breaks 18.3 Ca–Al (3.15 to 3.23 Å), 12.2 Ca–Au (3.09 Å) and 6.1 Au–Al (2.67 Å) bonds per nm², for the two new faces together.", "The slab is bare and stoichiometric. A learned potential (PET-OMat) chose its cut and starting positions, from which r²SCAN relaxed it. A reconstruction may have been missed, and no other thickness was tried.", "The values leave out spin–orbit coupling."], "structure": {"cell": {"a": 7.286, "b": 4.511, "c": 7.758}, "sites": [["Ca", "4c", 0.0164, 0.25, 0.1808], ["Au", "4c", 0.2909, 0.25, 0.8839], ["Al", "4c", 0.1513, 0.25, 0.5662]], "relaxed_in": "r²SCAN", "starting_structure": "a calculated one from the Materials Project", "slab": {"atoms": 24, "thickness_A": 15.5, "surface_cell": {"a": 4.51, "b": 7.29, "gamma": 90.0}}}, "values": {"surface_energy_J_per_m2": 1.09, "work_function_eV": 2.87, "tensile_surface_stress_averaged_over_directions_N_per_m": 1.0, "outer_atoms_move_out_from_slab_middle_A": {"Ca": 0.02}}, "ground_state": {"method": "r²SCAN", "program": "dft", "energy_above_hull_meV_per_atom": 0, "magnetic_order": "none"}, "run_times": {"this_property": ["The learned potential PET-OMat, first guess at the structure, which DFT may not use (12 atoms): 15 s on 4 vCPUs (AMD EPYC).", "The learned potential PET-OMat, screening and relaxations of candidate slabs, 3 runs (at most 112 atoms): from 55 s (1 face) to 3.2 min (14 faces) on 16 vCPUs, summing to 5.2 min.", "r²SCAN relaxation in a fixed cell, 3 runs (24 atoms, cell with vacuum, 5 steps): from 25 s (32 k-points) to 46 s (40 k-points) on 16 vCPUs (AMD EPYC), summing to 1.8 min.", "r²SCAN single point, 6 runs: from 12 s (12 atoms, 756 k-points) to 68 s (24 atoms, 96 k-points, cell with vacuum) on 16 vCPUs (AMD EPYC), summing to 3.0 min.", "Together these used 2.7 vCPU-hours.", "These runs were for 3 cuts of its faces together."]}}